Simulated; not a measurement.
{"property": "core-level binding energies and their shifts (XPS)", "surface": "bare W(110)", "series": ["Core levels after adsorption of compounds of Hf on bare W(110), changing the ligands", "Core levels after adsorption of HfCp(NMe2)3 on the close-packed faces of bare metals, changing the metal", "Core levels after adsorption of HfCp(NMe2)3 on the metals, nitrides and oxides that meet in selective deposition, changing the surface"], "slab": "The slab was cut from the bulk crystal, with 4 atomic layers. The lowest 2 are held at the bulk's places. Here its cell has 64 W, Hf, 11 C, 23 H and 3 N in all, on 1.13 nm², which makes 0.88 of the added species per nm².", "definition": "A binding energy is the energy that takes one electron out of that atom's core shell, with the other electrons relaxed and the nuclei held, as in the main line of an X-ray photoelectron spectrum (XPS). It counts from the Fermi level. For a shift from a gas, the clean face's work function is added. A shift is this line less the other, so that a positive one is a higher binding energy. Its initial-state part is the change in the depth of the shell's Kohn–Sham level without a hole, and its final-state part is the rest, which is negative where the hole is better screened. Satellites, multiplets and vibrations are left out.", "method": "Plane-wave PAW DFT in VASP 6.6.1, in r²SCAN, RPBE and PBEsol, all on that one structure, with a cutoff of 450 eV, real-space projectors, Gaussian smearing of 0.15 eV, a Γ-centred 3×3 mesh, and the Coulomb kernel cut off across the vacuum. The PAW files are W_sv_GW, Hf_sv_GW, C, H and N_GW. Each energy is the difference of two self-consistent total energies, with and without the hole (ΔSCF). The hole is spherical and has no spin, and the rest of the core is frozen. The runs have no spin. The electron goes to the Fermi level. Our own classical correction, for a charge and its mirror image with the calculated dipole, takes out the repulsion of the hole's periodic images. Charges are Bader's, from critic2, and count the hole's own. They're only a rough guide to a shift, since a hole makes its atom's basin swell, and the border between two atoms of one element moves easily. So a species' gain of Bader electrons overstates what the hole draws from the slab, most of all where its atom is bonded to the surface. A bond here is a distance within about 0.4 Å of the sum of two covalent radii.", "scale": "The calculation gives only differences, so each functional is made to match one measured line of each element, which no shift depends on: Hf 4f7/2 at 14.2 eV from the Fermi level in hafnium (as given by the X-Ray Data Booklet); N 1s at 405.52 eV in NH3 gas (as given by Jana and Herbert, 2023); C 1s at 290.84 eV in CH4 gas (as given by Wang and Chong, 2025); W 4f7/2 at 31.4 eV from the Fermi level in tungsten (as given by the X-Ray Data Booklet).", "known_errors": "Our lab check was on faces of metals, clean and with atoms or small molecules. r²SCAN missed 19 measured shifts of the substrate's own top atoms by 0.07 eV on average, or 20% of their mean size (RPBE by 0.06 eV and PBEsol by 0.06 eV), and by 0.1 at most, and had the right sign in 15 of the 15 of 0.2 eV or more. It missed 34 binding energies by 0.20 eV on average, or 0.05% (RPBE by 0.26 eV and PBEsol by 0.27 eV), and by 0.7 at most. In a change of those from one species or surface to another it missed by 0.29 eV, or 23% of the changes' mean size. That met our own marks. It had no case like this one, with such a species on this sort of substrate, so these values' errors may be larger. A transition metal's own line in a compound is less sure: r²SCAN missed 6 measured shifts of Ti, Cr, Fe and Co between gases by 0.45 eV on average, or 18% (HSE06 by 0.30 eV). The scale of Hf is set in a metallic crystal, and carries over to other materials less well. On such scales r²SCAN's binding energies of gases were off from measurements by -0.1 to +0.1 eV for Sn, -1.2 to -0.3 eV for Ti, -1.1 to -0.3 eV for Cr, +0.3 to +0.4 eV for Fe and +0.2 to +0.9 eV for Co (at most 0.3%), and no other element was tested. A distance between such a line and another element's has that error too, and shifts between like compounds should be surer. On the molecules by which we chose the PAW files, r²SCAN's shifts differed on average from those of all-electron PySCF, whose whole core relaxes, by 0.04 eV for Hf (2%; 3 molecules; 0.25 eV in the final-state part alone), 0.04 eV for N (1%; 8 molecules; 0.02 eV in the final-state part alone), 0.05 eV for C (1%; 10 molecules; 0.03 eV in the final-state part alone) and 0.07 eV for W (1%; 4 molecules; 0.03 eV in the final-state part alone). In tests on Al, Cu or Ru, a line moved by 0.02 eV on average and 0.07 at most with the holes twice as far apart, at the same coverage (6 holes, in PBEsol); by 0.01 eV on average and 0.02 at most with a finer k-mesh (6 holes, in PBEsol); by 0.04 eV on average and 0.14 at most with a cutoff of 600 eV and exact projectors (6 holes, in r²SCAN). At the top of a tall species the holes' distance moved one by 0.11 eV. No thicker slab of a metal was tested. No shift of a surface species from a free molecule was checked against measurements, and such a one also has the error of the face's vacuum level. The lines are for this coverage, and include the field of the species in the other cells. In three PBEsol tests outside metals, a quarter of the coverage moved a line by 0.14 to 0.37 eV, or 14 to 27% of the species' change to the vacuum level. A line also depends on its structure: bonds 0.02 Å shorter moved one molecule's Hf 4f by 0.22 eV.", "doubts_on_the_structure": ["It counts as whole, but has 4 Hf–C bonds stretched by over 18%, and so has gone part of the way to a reaction."], "substrate": {"about": "Its own lines are of a hole in a supercell of 64 atoms of the bulk crystal, at the slab's calculated lattice. The scales' crystals have lattices of their own, so even a pure metal's line can differ a little from the one that sets its scale.", "binding_energy_eV": {"W 4f7/2": {"r²SCAN": 31.39, "RPBE": 31.39, "PBEsol": 31.39}}, "clean_face's_work_function_eV": {"r²SCAN": 4.92, "RPBE": 4.68, "PBEsol": 4.92}, "work_function_with_the_species_in_r²SCAN_eV": 3.54}, "lines": [{"line": "Hf 4f7/2", "atom": "Hf1", "which_is": "Hf in HfCp(NMe2)3, bonded to 3 N and C, and to 3 W of the surface", "atoms_like_it_with_itself": 1, "bond_lengths_ang": {"N": [2.05, 2.06, 2.26], "C": [2.88], "surface W": [3.02, 3.06, 3.23]}, "height_over_the_clean_face's_outermost_heavy_atom_ang": 2.5, "binding_energy_eV": {"r²SCAN": 14.99, "RPBE": 14.91, "PBEsol": 14.81}, "shifts": [{"from": "free HfCp(NMe2)3's Hf bonded to 3 N and 5 C", "eV": {"r²SCAN": -0.54, "RPBE": -0.64, "PBEsol": -0.44}, "initial-state_part_in_r²SCAN_eV": 1.75, "final-state_part_in_r²SCAN_eV": -2.29}], "in_r²SCAN": {"bader_charge_without_and_with_the_hole_e": [2.06, 1.72], "species'_gain_of_bader_electrons_with_the_hole": 1.14, "correction_for_the_hole's_images_already_included_eV": -0.01}}, {"line": "N 1s", "atom": "N2", "which_is": "N in HfCp(NMe2)3, bonded to 2 C and Hf, and to W of the surface", "atoms_like_it_with_itself": 1, "bond_lengths_ang": {"C": [1.47, 1.47], "Hf": [2.26], "surface W": [2.21]}, "height_over_the_clean_face's_outermost_heavy_atom_ang": 2.4, "binding_energy_eV": {"r²SCAN": 398.47, "RPBE": 398.52, "PBEsol": 398.67}, "shifts": [{"from": "free HfCp(NMe2)3's N bonded to 2 C and Hf (the mean of 3 such atoms, at 402.88 eV in r²SCAN, which lie from 402.71 to 402.98)", "eV": {"r²SCAN": 0.51, "RPBE": 0.38, "PBEsol": 0.5}, "initial-state_part_in_r²SCAN_eV": 2.6, "final-state_part_in_r²SCAN_eV": -2.09}], "in_r²SCAN": {"bader_charge_without_and_with_the_hole_e": [-1.28, -1.21], "species'_gain_of_bader_electrons_with_the_hole": 0.62, "correction_for_the_hole's_images_already_included_eV": -0.01}}, {"line": "C 1s", "atom": "C3", "which_is": "C in HfCp(NMe2)3, bonded to H and 2 C, and to 2 W of the surface", "atoms_like_it_with_itself": 3, "bond_lengths_ang": {"H": [1.09], "C": [1.49, 1.51], "surface W": [2.34, 2.47]}, "height_over_the_clean_face's_outermost_heavy_atom_ang": 2.0, "binding_energy_eV": {"r²SCAN": 284.16, "RPBE": 284.24, "PBEsol": 284.36}, "shifts": [{"from": "free HfCp(NMe2)3's C bonded to H, 2 C and Hf", "eV": {"r²SCAN": -0.86, "RPBE": -0.92, "PBEsol": -0.72}, "initial-state_part_in_r²SCAN_eV": 1.76, "final-state_part_in_r²SCAN_eV": -2.62}], "in_r²SCAN": {"bader_charge_without_and_with_the_hole_e": [-0.37, -1.2], "species'_gain_of_bader_electrons_with_the_hole": 0.85, "range_of_the_like_atoms'_initial-state_shifts_from_this_one_eV": [0.0, 0.07], "correction_for_the_hole's_images_already_included_eV": 0.0}}, {"line": "C 1s", "atom": "C4", "which_is": "C in HfCp(NMe2)3, bonded to H and 2 C, and to W of the surface", "atoms_like_it_with_itself": 1, "bond_lengths_ang": {"H": [1.08], "C": [1.49, 1.51], "surface W": [2.26]}, "height_over_the_clean_face's_outermost_heavy_atom_ang": 2.1, "binding_energy_eV": {"r²SCAN": 284.09, "RPBE": 284.15, "PBEsol": 284.28}, "shifts": [{"from": "free HfCp(NMe2)3's C bonded to H, 2 C and Hf", "eV": {"r²SCAN": -0.89, "RPBE": -0.97, "PBEsol": -0.76}, "initial-state_part_in_r²SCAN_eV": 1.77, "final-state_part_in_r²SCAN_eV": -2.66}], "in_r²SCAN": {"bader_charge_without_and_with_the_hole_e": [-0.31, -1.17], "species'_gain_of_bader_electrons_with_the_hole": 0.85, "correction_for_the_hole's_images_already_included_eV": 0.0}}, {"line": "C 1s", "atom": "C5", "which_is": "C in HfCp(NMe2)3, bonded to H, 2 C and Hf, and to W of the surface", "atoms_like_it_with_itself": 1, "bond_lengths_ang": {"H": [1.09], "C": [1.49, 1.49], "Hf": [2.88], "surface W": [2.17]}, "height_over_the_clean_face's_outermost_heavy_atom_ang": 2.4, "binding_energy_eV": {"r²SCAN": 283.96, "RPBE": 284.0, "PBEsol": 284.13}, "shifts": [{"from": "free HfCp(NMe2)3's C bonded to H, 2 C and Hf", "eV": {"r²SCAN": -1.06, "RPBE": -1.16, "PBEsol": -0.95}, "initial-state_part_in_r²SCAN_eV": 1.49, "final-state_part_in_r²SCAN_eV": -2.55}], "in_r²SCAN": {"bader_charge_without_and_with_the_hole_e": [-0.34, -1.22], "species'_gain_of_bader_electrons_with_the_hole": 0.9, "correction_for_the_hole's_images_already_included_eV": -0.01}}, {"line": "N 1s", "atom": "N6", "which_is": "N in HfCp(NMe2)3, bonded to 2 C and Hf", "atoms_like_it_with_itself": 2, "bond_lengths_ang": {"C": [1.45, 1.45], "Hf": [2.06]}, "height_over_the_clean_face's_outermost_heavy_atom_ang": 3.8, "binding_energy_eV": {"r²SCAN": 397.75, "RPBE": 397.79, "PBEsol": 397.95}, "shifts": [{"from": "free HfCp(NMe2)3's N bonded to 2 C and Hf (the mean of 3 such atoms, at 402.88 eV in r²SCAN, which lie from 402.71 to 402.98)", "eV": {"r²SCAN": -0.21, "RPBE": -0.35, "PBEsol": -0.21}, "initial-state_part_in_r²SCAN_eV": 1.6, "final-state_part_in_r²SCAN_eV": -1.81}], "in_r²SCAN": {"bader_charge_without_and_with_the_hole_e": [-1.28, -1.19], "species'_gain_of_bader_electrons_with_the_hole": 0.7, "range_of_the_like_atoms'_initial-state_shifts_from_this_one_eV": [0.0, 0.06], "correction_for_the_hole's_images_already_included_eV": -0.08}}, {"line": "C 1s", "atom": "C7", "which_is": "C in HfCp(NMe2)3, bonded to 3 H and N", "atoms_like_it_with_itself": 6, "bond_lengths_ang": {"H": [1.09, 1.1, 1.1], "N": [1.45]}, "height_over_the_clean_face's_outermost_heavy_atom_ang": 5.1, "doubt": "With a hole in every cell the work function is under 2 eV, so the species probably draws too many electrons. In one such test, putting the holes twice as far apart cut those by 30%, and the line by 0.11 eV. The hole draws much of an electron from the slab, although it lies over 4 Å above the surface. That state may be weak in a spectrum, whose main line would then lie higher.", "binding_energy_eV": {"r²SCAN": 285.92, "RPBE": 285.97, "PBEsol": 285.93}, "shifts": [{"from": "free HfCp(NMe2)3's C bonded to 3 H and N", "eV": {"r²SCAN": 0.09, "RPBE": -0.02, "PBEsol": 0.11}, "initial-state_part_in_r²SCAN_eV": 1.49, "final-state_part_in_r²SCAN_eV": -1.4}], "in_r²SCAN": {"bader_charge_without_and_with_the_hole_e": [0.35, -0.76], "species'_gain_of_bader_electrons_with_the_hole": 0.71, "range_of_the_like_atoms'_initial-state_shifts_from_this_one_eV": [-0.27, 0.24], "correction_for_the_hole's_images_already_included_eV": -0.19}}, {"line": "W 4f7/2", "atom": "W8", "which_is": "surface W bonded to 10 W, and to 2 C and Hf of the species", "atoms_like_it_with_itself": 1, "bond_lengths_ang": {"W": "2.75 to 3.29", "species C": [2.17, 2.55], "species Hf": [3.23]}, "height_over_the_clean_face's_outermost_heavy_atom_ang": 0.3, "binding_energy_eV": {"r²SCAN": 31.6, "RPBE": 31.58, "PBEsol": 31.57}, "shifts": [{"from": "the substrate's own line", "eV": {"r²SCAN": 0.21, "RPBE": 0.19, "PBEsol": 0.18}, "initial-state_part_in_r²SCAN_eV": 0.35, "final-state_part_in_r²SCAN_eV": -0.14}], "in_r²SCAN": {"bader_charge_without_and_with_the_hole_e": [0.33, -0.27], "correction_for_the_hole's_images_already_included_eV": 0.0}}, {"line": "W 4f7/2", "atom": "W9", "which_is": "surface W bonded to 10 W, and to 2 C of the species", "atoms_like_it_with_itself": 2, "bond_lengths_ang": {"W": "2.67 to 3.25", "species C": [2.29, 2.29]}, "height_over_the_clean_face's_outermost_heavy_atom_ang": 0.0, "binding_energy_eV": {"r²SCAN": 30.99, "RPBE": 31.02, "PBEsol": 31.03}, "shifts": [{"from": "the substrate's own line", "eV": {"r²SCAN": -0.4, "RPBE": -0.37, "PBEsol": -0.36}, "initial-state_part_in_r²SCAN_eV": -0.3, "final-state_part_in_r²SCAN_eV": -0.1}], "in_r²SCAN": {"bader_charge_without_and_with_the_hole_e": [0.28, -0.33], "correction_for_the_hole's_images_already_included_eV": 0.0}}, {"line": "W 4f7/2", "atom": "W10", "which_is": "surface W bonded to 10 W, and to 2 C of the species", "atoms_like_it_with_itself": 1, "bond_lengths_ang": {"W": "2.68 to 3.26", "species C": [2.47, 2.55]}, "height_over_the_clean_face's_outermost_heavy_atom_ang": 0.2, "binding_energy_eV": {"r²SCAN": 31.52, "RPBE": 31.5, "PBEsol": 31.5}, "shifts": [{"from": "the substrate's own line", "eV": {"r²SCAN": 0.13, "RPBE": 0.11, "PBEsol": 0.11}, "initial-state_part_in_r²SCAN_eV": 0.32, "final-state_part_in_r²SCAN_eV": -0.19}], "in_r²SCAN": {"bader_charge_without_and_with_the_hole_e": [0.23, -0.33], "correction_for_the_hole's_images_already_included_eV": 0.0}}, {"line": "W 4f7/2", "atom": "W11", "which_is": "surface W bonded to 10 W, and to N of the species", "atoms_like_it_with_itself": 1, "bond_lengths_ang": {"W": "2.74 to 3.25", "species N": [2.21]}, "height_over_the_clean_face's_outermost_heavy_atom_ang": 0.2, "binding_energy_eV": {"r²SCAN": 31.3, "RPBE": 31.29, "PBEsol": 31.29}, "shifts": [{"from": "the substrate's own line", "eV": {"r²SCAN": -0.1, "RPBE": -0.1, "PBEsol": -0.1}, "initial-state_part_in_r²SCAN_eV": 0.06, "final-state_part_in_r²SCAN_eV": -0.16}], "in_r²SCAN": {"bader_charge_without_and_with_the_hole_e": [0.27, -0.34], "correction_for_the_hole's_images_already_included_eV": 0.0}}, {"line": "W 4f7/2", "atom": "W12", "which_is": "surface W bonded to 10 W, and to Hf of the species", "atoms_like_it_with_itself": 2, "bond_lengths_ang": {"W": "2.66 to 3.25", "species Hf": [3.02]}, "height_over_the_clean_face's_outermost_heavy_atom_ang": 0.0, "binding_energy_eV": {"r²SCAN": 30.88, "RPBE": 30.92, "PBEsol": 30.93}, "shifts": [{"from": "the substrate's own line", "eV": {"r²SCAN": -0.51, "RPBE": -0.47, "PBEsol": -0.46}, "initial-state_part_in_r²SCAN_eV": -0.38, "final-state_part_in_r²SCAN_eV": -0.13}], "in_r²SCAN": {"bader_charge_without_and_with_the_hole_e": [-0.23, -0.83], "correction_for_the_hole's_images_already_included_eV": 0.0}}], "agreement_of_the_functionals": {"shifts_whose_sign_they_agree_on": 10, "shifts_whose_sign_they_disagree_on": 0, "other_shifts_within_0.1_eV_of_zero_in_one_or_more": 2, "their_mean_span": "0.11 eV, or 25% of the shifts' mean size"}, "clean_face's_top_atoms'_binding_energies_in_r²SCAN_eV": ["W bonded to 10 W, 0.0 Å deep: 31.16", "W bonded to 14 W, 2.2 Å deep: 31.40"], "structure": {"about": "In Å, with z along the outward normal. The atoms with lines are numbered, and the rest of the species and the slab's nearest atoms follow.", "cell_ang": [[10.951, 0.0, 0.0], [-3.65, 10.325, 0.0], [0.0, 0.0, 23.0]], "atoms": ["Hf1 0.00 0.00 0.00", "N2 1.82 -1.33 -0.16", "C3 -4.66 2.44 -0.52", "C4 -3.77 1.22 -0.48", "C5 -2.37 1.62 -0.18", "N6 0.65 1.45 1.30", "C7 -0.05 1.73 2.55", "W8 -1.89 1.31 -2.27", "W9 -2.78 3.93 -2.57", "W10 -5.48 3.83 -2.39", "W11 1.71 -1.24 -2.36", "W12 0.85 1.35 -2.57", "C -3.75 3.62 -0.52", "C -2.34 3.08 -0.49", "H -4.14 0.34 0.04", "H -5.51 2.44 0.16", "H -3.97 4.45 0.15", "H -1.57 3.67 0.00", "H -1.96 1.31 0.79", "C -2.51 -1.77 1.06", "N -1.20 -1.18 1.17", "C -0.58 -1.56 2.43", "H -2.47 -2.87 1.11", "H -3.18 -1.42 1.86", "H -2.96 -1.52 0.09", "H 0.41 -1.10 2.54", "H -1.19 -1.24 3.28", "H -0.45 -2.65 2.50", "C 1.76 2.39 1.17", "H 2.29 2.24 0.22", "H 1.40 3.43 1.16", "H 2.47 2.28 2.00", "H -0.45 2.75 2.56", "H -0.89 1.04 2.70", "H 0.62 1.63 3.42", "C 3.03 -0.76 0.46", "C 1.68 -2.69 0.40", "H 3.92 -1.36 0.17", "H 3.19 0.26 0.13", "H 2.96 -0.78 1.55", "H 0.70 -3.11 0.13", "H 1.78 -2.67 1.49", "H 2.48 -3.35 0.01", "W -4.67 1.28 -2.54", "W 2.67 -3.86 -2.58", "W 1.75 2.61 -4.73", "W -0.09 0.03 -4.69", "W -3.71 2.59 -4.69", "W -1.88 5.20 -4.75", "W -0.05 3.90 -2.55", "W 3.56 1.31 -2.58", "W -3.74 6.49 -2.58", "W -1.02 -1.31 -2.57", "W -3.72 -1.30 -2.56", "W -6.46 2.60 -4.70", "W 4.50 -1.27 -2.58", "W -8.27 3.87 -2.55", "W -6.45 6.46 -2.55", "W -4.63 5.18 -4.71", "W 0.83 -2.55 -4.72", "W 2.65 0.02 -4.72", "W -0.99 2.61 -4.71", "W -2.83 0.02 -4.71", "W 3.56 -2.55 -4.69", "W -7.36 5.17 -4.69"]}, "run_times": ["the ground state of a slab in VASP, in PBEsol and then RPBE and then r²SCAN (102 atoms): 9,659 s on 16 vCPUs (AMD EPYC).", "a core hole of a slab in VASP, in PBEsol and then RPBE and then r²SCAN, 12 runs (102 atoms): 4,633 to 10,394 s each on 16 vCPUs (AMD EPYC, Intel Xeon)."]}